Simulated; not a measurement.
{"material": "amorphous NdScO₃ on 4H-SiC", "family": "amorphous insulators on GaN and silicon carbide", "design": {"channel": "4H-SiC", "host": "Sc", "guest": "Nd", "share": 0.5, "nitrogen": 0}, "what": "one cell of amorphous NdScO₃", "formula": "Nd20Sc20O60", "method": "Quenched from the melt with the learned potential PET-MAD, which also gave the vibrations, and relaxed with its cell in r²SCAN (our DFT code). The gap with vibrations is from one snapshot, so its difference from the gap at rest is noisy. A gap is at Γ. It passes over one filled level for every 20 anions, and up to as many empty ones that are spread over fewer than ten atoms. The optical permittivity is from r²SCAN in VASP.", "check_against_measurements": {"summary": "Barriers for holes were compared with 18 photoemission values from three groups, mostly of simple oxides on GaN. A change of insulator within one group's values was 0.63 eV off, against 1.03 eV for predicting no change, but among the metal oxides alone it was hardly better than predicting no change. Barriers for electrons failed the same check (1.6 eV off, no better than no change), and oxynitrides, the interface's own dipole and the other properties are unchecked.", "properties": {"barrier for holes": {"bar": "missed, with an error in a change of 0.63 eV, where 0.5 was allowed and predicting no change gives 1.03", "least_change_taken_as_resolved": "0.65 eV"}}, "failed": {"barrier for electrons": "an error in a change of 1.63 eV, against a bar of 0.50 and 1.60 for predicting no change"}}, "known_limit": "Against 12 measured cases on GaN and SiC, ten of this method's conduction edges were within about 0.8 eV, as often high as low. MgO's was about 3 eV too low, and that of an oxide of Al and Ti 1.5 eV too high. So a change in the barrier for electrons between insulators was no better than predicting none. Where our DFT code holds a lanthanide's 4f shell in the core, it uses pslibrary's PAW files with an added f projector. That projector was set by agreement with VASP, so a repeat in VASP isn't wholly independent.", "caveats": ["The learned potential treated Nd as La. DFT has Nd with its 4f shell in the core, so the edges leave out any 4f levels.", "By our own rule, a cell is partly crystallised if its cations' strongest Bragg peak is over half a perfect crystal's. Glassy ones have 0.15 to 0.4 of it, and some lie between.", "The hybrid's gaps of these glasses can miss those of real films by about 2 eV either way. Silica's is 9.9 eV against a measured 8.9 (Afanas'ev and Stesmans, 2000), and MgO's barriers on GaN are 2.3 eV for holes and 0.1 for electrons, against a measured 1.2 and 2.8 (Supardan and colleagues, 2019)."], "quench_ps": 14.1, "partly_crystallised": false, "density_g_cm3": 5.295, "optical_permittivity_zz": 4.065, "gap_ev": {"r2scan": 3.677, "hse06": 4.65, "dielectric_dependent_pbe0": 5.359, "dielectric_dependent_pbe0_with_vibrations": 5.074}, "cations": {"Nd": {"anions_around": 6.35, "median_bond_angstrom": 2.417}, "Sc": {"anions_around": 5.65, "median_bond_angstrom": 2.088}}, "largest_force_left_ev_angstrom": 0.055, "structure_from_learned_potential": {"lattice_angstrom": [[11.531, 0.0, 0.0], [0.0, 11.531, 0.0], [0.0, 0.0, 11.531]], "sites_fractional": [["O", 0.522, 0.2069, 0.9662], ["Nd", 0.8127, 0.3546, 0.4676], ["Nd", 0.7218, 0.2374, 0.166], ["O", 0.1523, 0.3461, 0.3101], ["Nd", 0.9908, 0.4396, 0.2159], ["O", 0.0411, 0.0313, 0.0204], ["Sc", 0.3487, 0.7922, 0.7128], ["Nd", 0.4167, 0.1097, 0.1544], ["O", 0.3122, 0.0454, 0.9891], ["Sc", 0.5512, 0.4372, 0.2999], ["Sc", 0.8049, 0.8281, 0.5434], ["O", 0.6298, 0.4726, 0.6058], ["O", 0.0008, 0.7439, 0.065], ["O", 0.6219, 0.0636, 0.1963], ["O", 0.2157, 0.7162, 0.0077], ["Nd", 0.1692, 0.1924, 0.9527], ["O", 0.8388, 0.4227, 0.0829], ["O", 0.2626, 0.1424, 0.7685], ["Nd", 0.9165, 0.8889, 0.1606], ["O", 0.6152, 0.3065, 0.3958], ["O", 0.7277, 0.5198, 0.3403], ["Nd", 0.8056, 0.5642, 0.7133], ["O", 0.2373, 0.8106, 0.4627], ["O", 0.0878, 0.9907, 0.504], ["O", 0.8928, 0.2654, 0.297], ["O", 0.5873, 0.396, 0.1358], ["O", 0.3864, 0.3785, 0.3098], ["O", 0.6809, 0.7764, 0.67], ["O", 0.8165, 0.8835, 0.9788], ["Sc", 0.454, 0.3725, 0.9889], ["Sc", 0.8351, 0.674, 0.3448], ["Sc", 0.2776, 0.3835, 0.4426], ["O", 0.7787, 0.7328, 0.193], ["O", 0.0069, 0.8731, 0.8314], ["O", 0.4289, 0.8208, 0.8633], ["O", 0.2752, 0.6327, 0.7511], ["Sc", 0.1312, 0.693, 0.182], ["O", 0.1136, 0.866, 0.2495], ["Nd", 0.4023, 0.7103, 0.0697], ["Sc", 0.6307, 0.6105, 0.4826], ["O", 0.8092, 0.6436, 0.524], ["O", 0.3962, 0.3989, 0.5808], ["O", 0.2128, 0.8987, 0.7191], ["Sc", 0.9301, 0.7382, 0.9113], ["Nd", 0.072, 0.1724, 0.3938], ["O", 0.9997, 0.7729, 0.5788], ["Sc", 0.042, 0.913, 0.6632], ["Sc", 0.9929, 0.3176, 0.6892], ["Nd", 0.1791, 0.896, 0.9382], ["O", 0.146, 0.3958, 0.7141], ["Sc", 0.2993, 0.8852, 0.2957], ["Sc", 0.2958, 0.2937, 0.6958], ["O", 0.0683, 0.3594, 0.0152], ["Nd", 0.704, 0.5751, 0.0685], ["O", 0.4151, 0.9028, 0.1636], ["O", 0.5936, 0.7456, 0.0522], ["Sc", 0.5526, 0.3113, 0.561], ["Sc", 0.5497, 0.8525, 0.5408], ["O", 0.343, 0.3922, 0.8439], ["O", 0.7714, 0.6616, 0.8926], ["O", 0.4505, 0.862, 0.3954], ["O", 0.2316, 0.2314, 0.5262], ["Sc", 0.2744, 0.411, 0.1805], ["Nd", 0.4549, 0.529, 0.7298], ["O", 0.8731, 0.9721, 0.6588], ["O", 0.2378, 0.5501, 0.471], ["Nd", 0.1791, 0.5258, 0.9183], ["O", 0.0041, 0.6391, 0.3056], ["Nd", 0.8861, 0.0419, 0.8796], ["Nd", 0.2896, 0.0251, 0.539], ["Sc", 0.3536, 0.674, 0.4254], ["Nd", 0.6469, 0.8294, 0.869], ["Nd", 0.4406, 0.063, 0.8264], ["Nd", 0.1055, 0.5892, 0.6212], ["O", 0.7962, 0.2046, 0.9817], ["O", 0.3153, 0.2778, 0.0826], ["O", 0.3688, 0.5087, 0.0605], ["O", 0.1483, 0.5277, 0.1374], ["Nd", 0.6607, 0.2723, 0.8264], ["O", 0.484, 0.2215, 0.6968], ["O", 0.6677, 0.7676, 0.4193], ["Sc", 0.9118, 0.333, 0.948], ["O", 0.9979, 0.2095, 0.8331], ["O", 0.297, 0.705, 0.2528], ["O", 0.0061, 0.6089, 0.8169], ["O", 0.5, 0.5887, 0.3673], ["Nd", 0.6055, 0.867, 0.2479], ["O", 0.6777, 0.9692, 0.5135], ["O", 0.6702, 0.0464, 0.7965], ["O", 0.9436, 0.4622, 0.5965], ["O", 0.2858, 0.0573, 0.3297], ["Sc", 0.0639, 0.8329, 0.4182], ["O", 0.5783, 0.4559, 0.8847], ["O", 0.7111, 0.2406, 0.6149], ["Sc", 0.7325, 0.0685, 0.633], ["O", 0.4584, 0.6947, 0.5849], ["O", 0.8429, 0.381, 0.7976], ["O", 0.8898, 0.8498, 0.377], ["O", 0.4406, 0.9389, 0.6469], ["O", 0.9605, 0.2301, 0.543]]}, "structure_after_r2scan": {"lattice_angstrom": [[11.617, -0.266, 0.069], [-0.266, 11.468, 0.099], [0.069, 0.099, 11.173]], "sites_fractional": [["O", 0.5035, 0.1954, 0.9429], ["Nd", 0.7891, 0.3647, 0.4788], ["Nd", 0.7233, 0.244, 0.1838], ["O", 0.1411, 0.3398, 0.3137], ["Nd", 0.9933, 0.4401, 0.2206], ["O", 0.0347, 0.0301, 0.0364], ["Sc", 0.3504, 0.7932, 0.7082], ["Nd", 0.4299, 0.106, 0.1402], ["O", 0.3016, 0.0361, 0.9952], ["Sc", 0.5417, 0.4359, 0.2962], ["Sc", 0.8126, 0.835, 0.5461], ["O", 0.6272, 0.4754, 0.598], ["O", 0.0134, 0.7516, 0.0613], ["O", 0.6271, 0.0659, 0.1913], ["O", 0.22, 0.7107, 0.998], ["Nd", 0.1621, 0.1854, 0.9724], ["O", 0.8416, 0.4286, 0.0876], ["O", 0.2383, 0.1486, 0.7883], ["Nd", 0.9299, 0.8895, 0.1633], ["O", 0.6039, 0.3022, 0.3904], ["O", 0.7258, 0.5207, 0.3383], ["Nd", 0.7928, 0.5565, 0.7194], ["O", 0.2534, 0.8228, 0.4649], ["O", 0.1003, 0.0015, 0.4997], ["O", 0.8809, 0.2752, 0.3156], ["O", 0.5876, 0.3866, 0.1313], ["O", 0.3763, 0.383, 0.314], ["O", 0.6808, 0.7777, 0.6711], ["O", 0.8151, 0.8814, 0.986], ["Sc", 0.4517, 0.3696, 0.979], ["Sc", 0.8425, 0.6737, 0.3475], ["Sc", 0.2623, 0.39, 0.4452], ["O", 0.7872, 0.73, 0.1907], ["O", 0.0066, 0.8775, 0.8364], ["O", 0.4418, 0.8235, 0.8587], ["O", 0.2747, 0.6314, 0.744], ["Sc", 0.1377, 0.6908, 0.1797], ["O", 0.132, 0.867, 0.2432], ["Nd", 0.4036, 0.7119, 0.0611], ["Sc", 0.6292, 0.6183, 0.4801], ["O", 0.8128, 0.648, 0.5312], ["O", 0.3883, 0.3989, 0.5829], ["O", 0.2259, 0.908, 0.7381], ["Sc", 0.9281, 0.7357, 0.9122], ["Nd", 0.0429, 0.1809, 0.4192], ["O", 0.021, 0.7765, 0.5832], ["Sc", 0.0573, 0.9193, 0.669], ["Sc", 0.9814, 0.3196, 0.696], ["Nd", 0.1689, 0.8907, 0.9516], ["O", 0.1345, 0.4042, 0.721], ["Sc", 0.3175, 0.886, 0.2891], ["Sc", 0.2742, 0.2943, 0.6993], ["O", 0.07, 0.3544, 0.0302], ["Nd", 0.7068, 0.5764, 0.0791], ["O", 0.4301, 0.9005, 0.149], ["O", 0.596, 0.7381, 0.0549], ["Sc", 0.5307, 0.2975, 0.5562], ["Sc", 0.5608, 0.8607, 0.5363], ["O", 0.3359, 0.3947, 0.8415], ["O", 0.7676, 0.6587, 0.8929], ["O", 0.4678, 0.8498, 0.3823], ["O", 0.1963, 0.2403, 0.5353], ["Sc", 0.2704, 0.405, 0.1761], ["Nd", 0.4533, 0.5283, 0.7203], ["O", 0.8893, 0.9714, 0.6603], ["O", 0.2339, 0.5563, 0.472], ["Nd", 0.1807, 0.5247, 0.9126], ["O", 0.005, 0.6308, 0.3018], ["Nd", 0.8878, 0.0393, 0.882], ["Nd", 0.3029, 0.0434, 0.5259], ["Sc", 0.3624, 0.6772, 0.4219], ["Nd", 0.6518, 0.8318, 0.868], ["Nd", 0.4085, 0.054, 0.815], ["Nd", 0.0979, 0.5908, 0.622], ["O", 0.7963, 0.2016, 0.9945], ["O", 0.3182, 0.2714, 0.0835], ["O", 0.3782, 0.507, 0.0587], ["O", 0.1553, 0.5272, 0.1368], ["Nd", 0.6675, 0.2549, 0.8388], ["O", 0.4235, 0.1811, 0.6406], ["O", 0.6817, 0.7758, 0.4152], ["Sc", 0.9139, 0.3319, 0.9572], ["O", 0.9963, 0.2126, 0.8429], ["O", 0.3031, 0.7064, 0.2482], ["O", 0.0032, 0.6063, 0.8201], ["O", 0.5039, 0.5927, 0.3582], ["Nd", 0.6143, 0.8645, 0.2326], ["O", 0.6989, 0.9773, 0.5142], ["O", 0.6975, 0.0512, 0.7941], ["O", 0.9375, 0.4584, 0.5892], ["O", 0.3274, 0.0593, 0.3245], ["Sc", 0.0818, 0.8427, 0.4191], ["O", 0.578, 0.4423, 0.8633], ["O", 0.679, 0.2434, 0.626], ["Sc", 0.7656, 0.0866, 0.6227], ["O", 0.4674, 0.6946, 0.5807], ["O", 0.8414, 0.3763, 0.8007], ["O", 0.9087, 0.8517, 0.377], ["O", 0.4416, 0.9388, 0.6331], ["O", 0.9103, 0.2117, 0.5673]]}, "run_times": ["r²SCAN and HSE06 on the channel's crystal in our DFT code (8 atoms): 8 s on 16 vCPUs (Intel Xeon).", "melt, quench and vibrations of the glass with PET-MAD, 6 runs (100 atoms): 2,525 to 7,124 s each on 4 vCPUs (AMD EPYC).", "r²SCAN relaxation of the glass in our DFT code, 6 runs (100 atoms): 123 to 867 s each on 16 vCPUs (AMD EPYC, Intel Xeon).", "levels of the glass in our DFT code, once with HSE06 and twice with dielectric-dependent PBE0, 6 runs (100 atoms): 252 to 1,923 s each on 16 vCPUs (AMD EPYC).", "melt and quench of the insulator on the channel with PET-MAD, 10 runs (275 atoms): 796 to 2,896 s each on 16 vCPUs (AMD EPYC, Intel Xeon).", "r²SCAN relaxation of the stack in our DFT code, 10 runs (371 atoms): 306 to 599 s each on 16 vCPUs (Intel Xeon)."]}